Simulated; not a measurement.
{"formula": "MgPt7Si2", "space_group": "I4/mmm", "property": "orbital make-up of the electronic states", "method": {"name": "r²SCAN, with Löwdin's projections of the states", "program": "our DFT code", "known_error": "In our tests on 61 crystals, our DFT code and VASP agreed within 0.05 eV on a centre and 1 point on a share nine times in ten, but another choice of orbitals often changes a share by 10 to 60% of itself, and typically moves a centre by 0.1 eV, or by 0.3 for an early metal's d and 0.7 for a metal's p."}, "notes": ["Our DFT code projects the states on free atoms' orbitals, made orthogonal by Löwdin's method, and our own script averages over energy, so counts and shares are approximate.", "A shell's centre is the mean energy of the middle 80% of its filled states, over all its element's atoms, and its marks are the means around their 10% and 90% points. Its count includes its share of the bonds, so a formally empty shell has one too.", "Energies are from the Fermi level, and states are counted down to −12 eV, or −17 for Si 3p. A shell may have gaps between its marks, so its centre is a mean and needn't be a level. Weight in a distant band can pull a mark far out, and the centre too.", "Densities of states are of both spins, and are converged to about 5%, except beside narrow peaks and in dips. Those at the Fermi level are averaged over about 0.1 eV, so beside a steep edge they take in its tail.", "The rest of the states lies in shells that aren't named, such as most elements' outer s, or in no orbital, as between the atoms. Most metals' empty p shells aren't projected on, so their neighbours' counts and shares take in part of that weight.", "These states are calculated without spin–orbit coupling, which would split Pt 5d."], "structure": {"cell": {"a": 3.969, "c": 19.535}, "sites": [["Mg", "2a", 0, 0, 0], ["Pt", "2b", 0, 0, 0.5], ["Pt", "4d", 0, 0.5, 0.25], ["Pt", "8g", 0, 0.5, 0.1033], ["Si", "4e", 0, 0, 0.326]], "relaxed_in": "r²SCAN", "starting_structure": "a calculated one from the Alexandria database"}, "values": {"filled_shells": {"Pt 5d": {"electrons_per_atom": 9.1, "centre_eV": -3.6, "lower_mark_eV": -6.2, "upper_mark_eV": -1.3}, "Si 3p": {"electrons_per_atom": 2.8, "centre_eV": -5.44, "lower_mark_eV": -7.7, "upper_mark_eV": -1.4}}, "states_at_the_fermi_level_per_eV_per_atom": 0.44, "mean_states_per_eV_per_atom_in_ranges_from_the_fermi_level": {"−1.5 to 0 eV": 0.6, "−0.3 to 0 eV": 0.43, "0 to 0.3 eV": 0.37, "0 to 1.5 eV": 0.28}, "shares_at_the_fermi_level_percent": {"Pt 5d": 66, "Si 3p": 10, "the rest": 24}, "states_at_the_fermi_level_per_eV_per_atom_of_its_element": {"Pt 5d": 0.41, "Si 3p": 0.22}}, "ground_state": {"method": "r²SCAN", "program": "our DFT code", "energy_above_hull_meV_per_atom": 0, "magnetic_order": "none"}, "notes_on_the_results": {"notes": ["Within 1.5 eV of the Fermi level the density of states, per eV and atom and averaged over about 0.1 eV, is highest (1.21) at the lower end of that range. Within 1.5 eV of the Fermi level it is lowest (0.21) at +0.70 eV."]}, "run_times": {"this_property": ["Our DFT code, r²SCAN single point with density of states (10 atoms, 9×9×9 k-mesh, 17×17×17 k-mesh for the density of states): 26 s on 16 vCPUs (AMD EPYC)."]}}